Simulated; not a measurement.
{"material": "Im-3m Cr(100) on R-3m Bi(01-12)", "family": "joints between two conductors", "design": {"substrate": "Bi", "film": "Cr", "fit": 1}, "method": "One abrupt interface between two stoichiometric slabs in vacuum, at 0 K, with the film strained to the substrate. Indices are on the axes of each space group's standard setting. Each crystal was relaxed beforehand in r²SCAN+rVV10 in VASP. The learned potential PET-MAD ranked its faces and endings, and with D3 chose the arrangement, and but for magnetic metals and some other magnets set the film's thinning and inner displacements and each slab's far face, which DFT holds as they are. r²SCAN+rVV10 in our DFT code (PAW, 480 eV, dipole correction) relaxed up to 6 Å on each side of the interface, and the same atoms of each slab alone, for up to three pairs of endings. The values are those of the pair with the highest work of separation less the cost of its two cuts, which is the potential's less what the bare slabs gain in DFT.", "check_against_measurements": {"summary": "The works were compared with published values for 30 pairs. The 6 pairs of solid elements, whose values rest on estimated surface energies, were 0.27 J/m² off (root mean square), but the 24 of a metal on a carbide, nitride or boride, mostly measured as liquid drops and then raised by 28% (the median by which the solid metals' calculated surface energies exceed their liquids' measured surface tensions), were 1.3 J/m² too high on average, and their differences hardly beat predicting none (1.15 against 1.26 J/m²). The work functions of 41 faces, nearly all of elements, were 0.31 eV off, and 0.11 eV too low on average. Works between other compounds, and the distance, are unchecked. About a fifth of the library was added after this comparison: most of its magnets, ordered alloys and semimetals, every crystal of over 24 atoms, and those with Pr, Nd or a noble gas.", "properties": {"work of separation": {"bar": "missed, with an error in a change of 1.18 J/m², against a bar of 0.45 and 1.44 for predicting no change", "least_change_taken_as_resolved": "1.45 J/m²"}, "contact potential": {"bar": "missed, with an error in a change of 0.41 eV, against a bar of 0.30 and 0.82 for predicting no change", "least_change_taken_as_resolved": "0.45 eV"}}}, "warnings": ["r²SCAN makes chromium's moments several times too large, and its real order is a spin-density wave, so these values needn't be real chromium's.", "So thin a slab of Bi(01-12) tends to pair its four planes into two bilayers, and then lacks the bulk's interior.", "Chromium's calculated lattice constant is 2.3% over the measured one, so the strains aren't real chromium's.", "Nothing tests how far the two crystals would react in time, or whether this interface could be grown. Other faces, endings or oxygen contents can give very different values."], "caution": "Some of these results are doubtful; see the notes after them.", "substrate": {"formula": "Bi", "space_group": "R-3m", "lattice_lengths_A": [4.524, 4.524, 12.052], "face": "(01-12)", "cells_in_the_ending": 1, "outer_planes_before_relaxing": "Bi₂, Bi₂ at 3.4 Å", "bare_work_function_eV": 4.11}, "film": {"formula": "Cr", "space_group": "Im-3m", "lattice_lengths_A": [2.951, 2.951, 2.951], "face": "(100)", "cells_in_the_ending": 1, "outer_planes_before_relaxing": "Cr, Cr at 1.5 Å, Cr at 3.0 Å", "space_group_note": "The group is that without the spins. The cell was relaxed in a magnetic order of lower symmetry.", "note": "The lattice lengths are the unstrained crystal's, and the bare levels the strained film's.", "bare_work_function_eV": 3.82}, "fit": "5 cells of Cr(100) on 2 of Bi(01-12), with [02-1] along [20-2-1], in 43.4 Å² and 56 atoms; the film is strained by +2.7% and −3.0% in the plane and +0.2% along its normal", "values": {"work_of_separation_J_per_m2": 1.88, "shortest_distance_across_A": 2.81, "contact_potential_eV": -0.29}, "standard_errors": {"contact_potential_eV": 0.11}, "definitions": {"work_of_separation_J_per_m2": "The energy to part the interface into two relaxed slabs, with the film still strained.", "shortest_distance_across_A": "The shortest distance between an atom of the substrate and one of the film.", "contact_potential_eV": "The film's work function less the substrate's, on the bare faces that join.", "standard_errors": "Rough allowances for tied endings, a field in a slab, charge in r²SCAN's bands or a semimetal's gap on the k-mesh. They aren't statistical, and leave out the method's own error."}, "search": ["the learned potential PET-MAD, with D3's dispersion, relaxed 32 placings, and has a work of separation of 2.41 J/m² for this one", "Bi ends, before relaxing and in one cell of its face, in Bi₂, Bi₂ at 3.4 Å", "Cr ends, before relaxing and in one cell of its face, in Cr, Cr at 1.5 Å, Cr at 3.0 Å", "the potential has no spin, and was given V in place of Cr", "in the search, magnetic Cr kept its bulk's structure throughout"], "other_endings": [], "bonding": "shortest distance across 2.81 Å (Cr–Bi, the film's atom first); contacts within 1.17 times their covalent radii and 0.7 Å of both atoms' shortest: Cr–Bi 34.6 per nm² at 2.81–3.30 Å", "magnetism": ["bulk Cr is antiferromagnetic, with 2.7 µB on Cr, which came lowest from 3 collinear starts in VASP's r²SCAN before it was relaxed, by 293 meV for each magnetic atom; longer and non-collinear orders weren't tried, and the real crystal's may differ", "in our DFT code's spheres, which differ from VASP's, its magnetic atoms nearest the interface have 2.9 to 3.1 µB on Cr, against 3.3 µB on Cr at the bare face; inside the slab they have 2.5 µB on Cr", "Cr's cells are counted as magnetic ones, and its slab's moments needn't cancel", "with spins started as in the bulk, the joined cell has −1.9 µB, and its parts 0.0"], "moments_of_the_structures_atoms_bohr_magnetons": [-0.01, 0.0, -0.0, -0.01, 0.01, 0.01, -0.07, -0.07, 0.0, 0.01, -0.0, -0.0, 0.0, 0.01, -0.07, -0.07, -3.27, 2.64, -2.46, 2.5, -2.49, 2.5, -2.53, 2.88, -3.27, 2.64, -2.46, 2.5, -2.49, 2.51, -2.54, 2.87, -3.27, 2.64, -2.46, 2.5, -2.48, 2.5, -2.54, 3.11, -3.27, 2.64, -2.46, 2.5, -2.48, 2.49, -2.53, 2.93, -3.27, 2.64, -2.46, 2.5, -2.47, 2.5, -2.51, 2.88], "structure": {"cell_A": [[4.524, 4.792, 0.0], [-4.524, 4.792, 0.0], [0.0, 0.0, 35.84]], "symbols": "Bi Bi Bi Bi Bi Bi Bi Bi Bi Bi Bi Bi Bi Bi Bi Bi Cr Cr Cr Cr Cr Cr Cr Cr Cr Cr Cr Cr Cr Cr Cr Cr Cr Cr Cr Cr Cr Cr Cr Cr Cr Cr Cr Cr Cr Cr Cr Cr Cr Cr Cr Cr Cr Cr Cr Cr", "substrate_atoms": 16, "positions_from_the_learned_potential_A": [[-0.01, 3.03, 6.89], [-2.27, 5.05, 6.95], [-2.27, 5.34, 10.0], [-0.01, 2.61, 9.96], [0.08, 7.76, 13.26], [-2.22, 5.06, 13.23], [-2.7, 5.86, 16.52], [-1.03, 2.45, 16.52], [-0.01, 7.82, 6.89], [2.25, 5.05, 6.95], [2.25, 5.34, 10.0], [-0.01, 7.4, 9.96], [-0.07, 2.94, 13.21], [2.24, 4.9, 13.36], [2.1, 4.31, 16.59], [0.43, 7.72, 16.55], [-3.03, 6.05, 28.95], [0.58, 3.18, 27.47], [-3.03, 6.05, 26.0], [0.58, 3.18, 24.52], [-3.03, 6.05, 23.04], [0.58, 3.18, 21.56], [-3.03, 6.05, 20.08], [0.58, 3.18, 18.6], [-0.32, 5.09, 28.95], [-1.22, 7.01, 27.47], [-0.32, 5.09, 26.0], [-1.22, 7.01, 24.52], [-0.32, 5.09, 23.04], [-1.22, 7.01, 21.56], [-0.32, 5.09, 20.08], [-1.22, 7.01, 18.6], [0.58, 7.97, 28.95], [4.2, 5.09, 27.47], [0.58, 7.97, 26.0], [4.2, 5.09, 24.52], [0.58, 7.97, 23.04], [4.2, 5.09, 21.56], [0.58, 7.97, 20.08], [4.2, 5.09, 18.6], [-1.22, 2.22, 28.95], [-2.13, 4.14, 27.47], [-1.22, 2.22, 26.0], [-2.13, 4.14, 24.52], [-1.22, 2.22, 23.04], [-2.13, 4.14, 21.56], [-1.22, 2.22, 20.08], [-2.13, 4.14, 18.6], [2.39, 4.14, 28.95], [1.49, 6.05, 27.47], [2.39, 4.14, 26.0], [1.49, 6.05, 24.52], [2.39, 4.14, 23.04], [1.49, 6.05, 21.56], [2.39, 4.14, 20.08], [1.49, 6.05, 18.6]], "relaxed_positions_A": [[-0.01, 3.03, 6.89], [-2.27, 5.05, 6.95], [-2.27, 5.34, 10.0], [-0.01, 2.61, 9.96], [0.04, 7.75, 13.23], [-2.25, 5.03, 13.24], [-2.62, 5.83, 16.52], [-0.97, 2.48, 16.5], [-0.01, 7.82, 6.89], [2.25, 5.05, 6.95], [2.25, 5.34, 10.0], [-0.01, 7.4, 9.96], [-0.05, 2.96, 13.22], [2.25, 4.94, 13.29], [2.03, 4.36, 16.59], [0.41, 7.66, 16.58], [-3.04, 6.05, 29.08], [0.58, 3.17, 27.6], [-3.04, 6.05, 26.12], [0.58, 3.17, 24.64], [-3.04, 6.05, 23.16], [0.58, 3.17, 21.69], [-3.05, 6.05, 20.19], [0.57, 3.18, 18.76], [-0.33, 5.09, 29.08], [-1.23, 7.01, 27.6], [-0.33, 5.09, 26.12], [-1.23, 7.01, 24.64], [-0.33, 5.09, 23.17], [-1.23, 7.01, 21.68], [-0.33, 5.09, 20.2], [-1.25, 6.98, 18.76], [0.58, 7.96, 29.08], [4.2, 5.09, 27.6], [0.58, 7.96, 26.12], [4.2, 5.09, 24.64], [0.58, 7.96, 23.16], [4.2, 5.09, 21.67], [0.58, 7.98, 20.18], [4.2, 5.11, 18.6], [-1.23, 2.21, 29.08], [-2.14, 4.13, 27.6], [-1.23, 2.21, 26.12], [-2.14, 4.13, 24.64], [-1.23, 2.21, 23.16], [-2.14, 4.13, 21.68], [-1.24, 2.21, 20.19], [-2.12, 4.11, 18.71], [2.39, 4.13, 29.08], [1.48, 6.05, 27.6], [2.39, 4.13, 26.12], [1.48, 6.05, 24.64], [2.39, 4.13, 23.16], [1.48, 6.05, 21.69], [2.4, 4.13, 20.18], [1.46, 6.06, 18.75]], "largest_force_eV_per_A": 0.076}, "notes_on_the_results": {"warnings": ["Bi has few states at its Fermi level, which its faces, strain or doping can therefore move, and it's calculated without spin–orbit coupling. On this k-mesh its slab shows a gap of 0.23 eV, within which that level is unsure, and the standard errors allow half of it."]}, "run_times": ["structure search with the learned potential PET-MAD and D3 (56 atoms): 116 s on 16 vCPUs (AMD EPYC).", "r²SCAN+rVV10 relaxation of a slab in our DFT code, 3 runs (16 to 56 atoms): 34 to 767 s each on 16 vCPUs (Intel Xeon).", "r²SCAN+rVV10 single point of a slab in our DFT code (56 atoms): 157 s on 60 vCPUs (AMD EPYC).", "r²SCAN+rVV10 single point of a slab in our DFT code, 2 runs (16 to 40 atoms): 40 to 43 s each on 16 vCPUs (AMD EPYC, Intel Xeon)."]}